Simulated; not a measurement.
{"formula": "Rb3Ce(BO3)2", "space_group": "P-3m1", "property": "effective masses", "method": {"name": "r²SCAN+U without spin–orbit coupling or phonons, as the bare bands' conductivity masses, averaged over each edge's carriers at 300 K", "program": "The DFT code and BoltzTraP2 26.3.1"}, "notes": ["A carrier's mass is the harmonic mean over directions.", "The distance to the next band is the least at one k-point, among the states within 0.1 eV of the edge.", "A density-of-states mass is that of one band with both spins which would hold as many carriers.", "The moments are held in their order, which a real crystal may have lost at 300 K. Another order, even of nearly the same energy, can halve or double a heavy mass.", "Values are capped at 50 mₑ. A heavier mass is only rough, and the interpolation's noise can make it far too light.", "These masses can depend strongly on the U, and with the same U two codes differed by a quarter in one of our tests. Real carriers in such a crystal may hop as small polarons, which are left out.", "The remaining notes are on the crystal's structure and ground state.", "In our tests on UO₂, CeO₂ and CeF₃, the gap in r²SCAN+U was about 1 to 3 eV too narrow (against the measured gaps in Chen and Kaltsoyannis, J. Phys. Chem. C 126, 11426, 2022; Lukens et al., Chemical Science, 2023; and Itoh et al., Journal of Luminescence, 2009).", "r²SCAN+U can choose the wrong magnetic order, or give one to a crystal that really has none."], "caution": "Some of these results are doubtful; see the notes after them.", "structure": {"cell": {"a": 5.745, "c": 7.158}, "sites": [["Rb", "1a", 0, 0, 0], ["Rb", "2d", "1/3", "2/3", 0.2497], ["Ce", "1b", 0, 0, 0.5], ["B", "2d", "1/3", "2/3", 0.7001], ["O", "6i", 0.1939, 0.8061, 0.6994]], "relaxed_in": "r²SCAN+U (U = 1 eV on Ce)", "starting_structure": "a calculated one from the Alexandria database"}, "values": {"electron_mass_mₑ": 0.57, "electron_masses_by_direction_mₑ": {"in the ab plane": 0.67, "along c": 0.44}, "electron_density_of_states_mass_mₑ": 0.44, "effective_density_of_conduction_states_at_300_K_per_cm3": 7.4e+18, "conduction_bottom_at": "Γ", "distance_to_the_next_conduction_band_of_its_spin_eV": 0.8, "distance_to_the_conduction_bottom_of_the_other_spin_eV": 0.03, "hole_mass_mₑ": "over 50", "hole_masses_by_direction_mₑ": {"in the ab plane": "over 50", "along c": "over 50"}, "hole_density_of_states_mass_mₑ": 27, "effective_density_of_valence_states_at_300_K_per_cm3": 3.5e+21, "valence_top_at": "K", "distance_to_the_next_valence_band_of_its_spin_eV": 2.06, "distance_to_the_valence_top_of_the_other_spin_eV": 2.09}, "ground_state": {"method": "r²SCAN+U", "program": "dft", "energy_above_hull_meV_per_atom": 0, "magnetic_order": "ferromagnetic", "kind_of_order_is_decided_in_this_method": false}, "notes_on_the_results": {"notes": ["The valence band comes within 0.02 eV of its top at Γ too.", "Holes, whose edge lies at K: 4200 mₑ in the ab plane and 140 along c, with a harmonic mean of 380. Their band comes within 0.02 eV of that edge at Γ, where the gap counts as direct. Their density-of-states mass, that of one band with both spins which would hold as many carriers as all their valleys do, is 26.7 mₑ. At the edge's own wavevector, the next band of its spin lies 2.64 eV lower. Among the states within 0.1 eV of the edge, that vertical distance falls to about 2.06 eV. The other spin's edge lies about 2.09 eV lower.", "The gap of these bands, 1.29 eV, is well under HSE06's, 2.82, so their edges may be other states than the real ones, or have other shapes.", "The conduction band may be cerium's 4f, which r²SCAN misplaces.", "The remaining notes are on the crystal's structure and ground state.", "The magnetic order is undecided, since the lowest states are too close to rank with confidence."], "on_the_method": {"known_error": "We have no test on magnets or on bands as narrow as its holes', whose masses depend strongly on the functional and the U, and whose real carriers often hop as small polarons."}}, "run_times": {"this_property": ["r²SCAN+U single point with band energies, 5 runs (12 atoms, 288 k-points, spin-polarised): from 28 s (bands at 38 k-points) to 60 s (bands at 320 k-points) on 16 vCPUs (Intel Xeon), summing to 3.4 min.", "BoltzTraP2, band interpolation and Boltzmann transport (12 atoms, 3 bands, 131 irreducible k-points): 3 s on 4 vCPUs (AMD EPYC).", "Together these used 55 vCPU-minutes."]}}